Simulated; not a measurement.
{"formula": "Sb2Te3", "space_group": "R-3m", "property": "a dopant's or impurity's charge states, levels and formation energy", "of": {"defect": "interstitial Co"}, "series": ["Guests between the atoms in Sb2Te3 (R-3m)", "Co between the atoms in different crystals"], "results": {"r²SCAN+rVV10": {"method": {"name": "r²SCAN+rVV10 supercell at one k-point, searched from several starting structures in PBEsol, corrected for its size, and set against HSE06's band edges, with the energies of the states that are stable or nearly so from a larger supercell of 95 atoms at four k-points", "program": "VASP 6.6.1 for the supercells and the alignment of the band edges, and our DFT code for the host's permittivities, gap in HSE06 and competing phases, with our own scripts for the search, the relaxations and the size correction", "known_error": "As it's run here, against 10 measured levels of interstitials (all in Si or Ge), this method was 0.08 eV off on average, or 7% of the gap (18% at worst), where guessing mid-gap is 27% off. Any that it didn't find in the gap (2) count as at its edge. That passed our mark. For impurities of all sorts it missed our pass mark in Ge, since it lacked over a fifth of the levels and it often mistook the change from one guest to another: 29 levels were 24% of the gap off on average, and mostly too high. The tests of the method as it's run here weren't blind: the calculation, and our rules for which values count, were refined after results on those cases had been seen, though nothing was fitted to them. Formation energies were checked only for 8 interstitial 3d metals in Si, and were 0.43 eV (16%) from measured ones on average, and mostly too low.", "formation_energies": "They are VASP's, all lowered by 0.03 eV, which is our DFT code's difference from it on single points at a charge of +1, each with its own elements. That is because VASP's PAW files here are lighter."}, "values": {"host_band_gap_in_HSE06_eV": 0.43, "stable_charges": null, "transition_levels": [{"charges": "+1/0", "above_valence_band_eV": null, "below_conduction_band_eV": null}], "formation_energy_with_fermi_level_at_valence_band_top_eV": {"+3": 2.14, "+2": 1.43, "+1": 1.28, "0": null}, "formation_energy_with_fermi_level_in_mid_gap_eV": 1.5, "growth_for_these_energies": {"favours_the_defect": "most", "chemical_potentials_from_elements_at_0_K_eV": {"Co": -0.37}, "in_equilibrium_with": ["solid CoTe₂ from the Materials Project", "solid CoSbTe (structure by analogy)"]}, "unpaired_electrons": {"+1": 2}}, "bader_charges": {"method": "Bader's partition of r²SCAN+rVV10's density in our DFT code, on VASP's structures and spins, in units of e. They are usually much smaller than formal charges.", "by_the_cell's_charge": {"+1": {"guest": 0.41, "nearest_neighbours": [{"element": "Sb", "count": 2, "mean_charge": 0.6, "in_the_perfect_crystal": 0.59}, {"element": "Te", "count": 6, "mean_charge": -0.36, "in_the_perfect_crystal": -0.35}]}, "−1": {"guest": -0.09, "nearest_neighbours": [{"element": "Sb", "count": 3, "mean_charge": 0.51, "in_the_perfect_crystal": 0.59}, {"element": "Te", "count": 4, "mean_charge": -0.36, "in_the_perfect_crystal": -0.38}]}}}, "second_code": {"method": "Our DFT code repeated the stable states in r²SCAN+rVV10 as single points on VASP's structures and spins, with its own PAW files and its own energies of the elements. It then searched each for a lower electronic state, with the spin free and the atoms held. The structures, the band edges, any change in a larger supercell and any hydrogen-like estimate are taken from the first calculation, so those aren't checked.", "formation_energy_from_the_elements_in_mid_gap": {"VASP_eV": 1.15, "dft_eV": 1.12, "difference_as_percent": -2.3}, "search_by_charge": {"+1": "It found no state more than 0.05 eV lower.", "−1": "It found no state more than 0.05 eV lower."}}}, "HSE06": {"method": {"name": "HSE06 supercell at one k-point, with the atoms relaxed from where r²SCAN+rVV10 left them after a search in PBEsol, and corrected for its size, with r²SCAN+rVV10's changes of energy in a larger supercell of 95 atoms at four k-points", "program": "Our DFT code, after the semilocal runs in VASP 6.6.1, with our own scripts for the search, the relaxations and the size correction", "known_error": "As it's run here, against 9 measured levels of interstitials (all in Si or Ge), this method was 0.13 eV off on average, or 12% of the gap (28% at worst), where guessing mid-gap is 26% off. Any that it didn't find in the gap (2) count as at its edge. That missed our pass mark, since it lacked over a fifth of the levels. It gave no value for 1 more. For impurities of all sorts it missed our pass mark in Ge, since it lacked over a fifth of the levels and it often mistook the change from one guest to another: 30 levels were 24% of the gap off on average, and mostly too high. The tests of the method as it's run here weren't blind: the calculation, and our rules for which values count, were refined after results on those cases had been seen, though nothing was fitted to them."}, "values": {"host_band_gap_eV": 0.47, "stable_charges": [1, 0], "further_charges_may_be_stable": true, "transition_levels": [{"charges": "+1/0", "above_valence_band_eV": null, "below_conduction_band_eV": null}]}}, "DD-RSH-CAM": {"method": {"name": "DD-RSH-CAM supercell at one k-point, with the atoms relaxed from where r²SCAN+rVV10 left them after a search in PBEsol, and corrected for its size, with r²SCAN+rVV10's changes of energy in a larger supercell of 95 atoms at four k-points", "program": "Our DFT code, after the semilocal runs in VASP 6.6.1, with our own scripts for the search, the relaxations and the size correction", "known_error": "As it's run here, against 9 measured levels of interstitials (all in Si or Ge), this method was 0.23 eV off on average, or 20% of the gap (54% at worst), and mostly too high, where guessing mid-gap is 26% off. Any that it didn't find in the gap (2) count as at its edge. That missed our pass mark, since it lacked over a fifth of the levels. It gave no value for 1 more. For impurities of all sorts it missed our pass mark in Ge, since it lacked over a fifth of the levels and it often mistook the change from one guest to another: 30 levels were 23% of the gap off on average, and mostly too high. The tests of the method as it's run here weren't blind: the calculation, and our rules for which values count, were refined after results on those cases had been seen, though nothing was fitted to them."}, "values": {"host_band_gap_eV": 0.28, "stable_charges": null, "transition_levels": [{"charges": "+2/+1", "above_valence_band_eV": null, "below_conduction_band_eV": null}, {"charges": "+1/0", "above_valence_band_eV": null, "below_conduction_band_eV": null}]}}}, "agreement": "This defect has settled charges or levels only in HSE06, so no other functional confirms them.", "formation_energy_from_the_elements_in_mid_gap": {"about": "The guest comes from its element at 0 K, and any atom that it replaces returns to its own, so no compound limits their chemical potentials. The Fermi level is in the middle of HSE06's gap, and each method has its own lowest charge there. The elements have r²SCAN's structures and magnetic orders in each method, but for weak moments and moves worth under 0.05 eV, and any change that r²SCAN found in a larger supercell is added in each. Unless it's noted otherwise, the r²SCAN and rev-vdW-DF2 values are VASP's, shifted by our DFT code's difference from it on single points in r²SCAN. The HSE06 value comes from the same code and supercells as its levels, with no dispersion forces. The rev-vdW-DF2 value comes from single points in VASP on r²SCAN's structures and spins, at each charge within 0.5 eV of the lowest in r²SCAN. HSE06's and rev-vdW-DF2's formation energies haven't been checked against measurements. The charge in mid-gap is +1 in r²SCAN+rVV10, −1 in rev-vdW-DF2.", "r²SCAN+rVV10": {"program": "VASP, shifted towards our DFT code", "charge": 1, "energy_eV": 1.12}, "HSE06": {"no_value": "It isn't settled in this method."}, "rev-vdW-DF2": {"program": "VASP, shifted towards our DFT code", "charge": -1, "energy_eV": 1.0}, "agreement": {"on_the_sign": "they agree", "spread_eV": 0.12, "spread_as_percent_of_the_mean_size": 11}}, "explaining_quantities": {"about": "These are for the first supercell, and the charges that came out stable, except those whose energy is only an estimate. Each functional relaxes from the last one's structure, and stops once it's predicted to gain under 8 meV more (16 in r²SCAN, after its first step), so distances may be a few hundredths of an Å off its own minimum, or still the last one's. One k-point can split bonds that should be equal, by as much as 6% for a soft centre in a narrow gap, and so a splitting of that size doesn't show a real distortion. A guest's move off its site may be false too. Orbitals are Kohn–Sham ones at the supercell's one k-point, which misses the band edges, and count from that functional's own valence-band top with no correction for the cell's charge, so they aren't transition levels. The nearest atoms needn't all be bonded.", "host_band_edges_on_r²SCAN+rVV10's_structure_with_the_mean_potentials_aligned": {"r²SCAN+rVV10": {"valence_band_top_eV": 0.0, "conduction_band_bottom_eV": 0.26}, "HSE06": {"valence_band_top_eV": -0.16, "conduction_band_bottom_eV": 0.27}}, "host_static_permittivity_in_r²SCAN_principal_values": [32.1, 232.4, 232.4], "r²SCAN+rVV10": {"moments_and_shares": "within VASP's atomic spheres", "by_charge": {"+1": {"is_settled": false, "nearest_atoms_Å": {"Te": [2.77, 2.77, 2.79, 2.81, 2.82, 2.86], "Sb": [3.1, 3.33]}, "largest_move_of_a_host_atom_Å": 0.14, "the_cell's_moment_μB": 2, "moment_on_the_guest_μB": 1.77, "highest_filled_orbital": {"eV": -0.28, "percent_on_the_guest": 2}, "lowest_empty_orbital": {"eV": 0.32, "percent_on_the_guest": 3}}, "-1": {"is_settled": false, "nearest_atoms_Å": {"Sb": [2.5, 2.51, 2.58], "Te": [2.51, 2.68, 2.77, 2.83]}, "largest_move_of_a_host_atom_Å": 0.19, "the_cell's_moment_μB": 0, "highest_filled_orbital": {"eV": -0.24, "percent_on_the_guest": 19}, "lowest_empty_orbital": {"eV": 0.38, "percent_on_the_guest": 4}}}}, "HSE06": {"moments_and_shares": "Hirshfeld's and Voronoi's, in our DFT code", "by_charge": {"+1": {"is_settled": false, "nearest_atoms_Å": {"Te": [2.83, 2.84, 2.86, 2.86, 2.87, 2.91], "Sb": [3.12, 3.31]}, "largest_move_of_a_host_atom_Å": 0.07, "the_cell's_moment_μB": 2, "moment_on_the_guest_μB": 1.87, "highest_filled_orbital": {"eV": -0.28, "percent_on_the_guest": 1}, "lowest_empty_orbital": {"eV": 0.58, "percent_on_the_guest": 2}}}}, "DD-RSH-CAM": {"moments_and_shares": "Hirshfeld's and Voronoi's, in our DFT code", "by_charge": {"+2": {"is_settled": false, "nearest_atoms_Å": {"Te": [2.6, 2.67, 2.68, 2.68]}, "largest_move_of_a_host_atom_Å": 0.46, "the_cell's_moment_μB": 3, "moment_on_the_guest_μB": 2.77, "highest_filled_orbital": {"eV": -0.32, "percent_on_the_guest": 1}, "lowest_empty_orbital": {"eV": 0.45, "percent_on_the_guest": 1}}}}}, "structure": {"host": {"relaxed_in": "r²SCAN+rVV10", "relaxed_by": "our DFT code", "cell": {"a": 4.286, "c": 30.922}, "sites": [["Sb", "6c", 0, 0, 0.3973], ["Te", "3a", 0, 0, 0], ["Te", "6c", 0, 0, 0.2145]], "starting_structure": "a measured one from the Crystallography Open Database"}, "defect_in_r²SCAN+rVV10": {"supercell_vectors_Å": [[10.716, -3.712, 0.0], [-4.286, 2.475, -10.307], [0.0, 14.849, 0.0]], "the_16_nearest_atoms_from_the_guest_by_charge_Å": {"+1, not settled": [["Te", -2.1, 1.19, 1.36], ["Te", 2.09, 1.21, 1.37], ["Te", -2.07, -1.15, -1.47], ["Te", 2.05, -1.17, -1.51], ["Te", 0.01, -2.46, 1.38], ["Te", -0.02, 2.42, -1.53], ["Sb", -0.01, 0.0, 3.1], ["Sb", -0.02, 0.01, -3.33], ["Te", -4.27, -2.51, 1.41], ["Te", 4.27, 2.51, -1.53], ["Te", 0.01, 4.99, 1.43], ["Te", 4.33, -2.51, 1.41], ["Te", -0.02, -4.98, -1.52], ["Te", -4.36, 2.52, -1.52], ["Sb", 2.17, -3.7, 3.12], ["Sb", -2.13, 3.75, 3.09]], "-1, not settled": [["Sb", 2.16, -1.2, -0.42], ["Sb", -2.17, -1.17, -0.43], ["Te", -0.01, 0.13, -2.5], ["Sb", -0.01, 2.55, -0.37], ["Te", -0.07, -2.26, 1.43], ["Te", 2.02, 1.3, 1.38], ["Te", -2.09, 1.3, 1.39], ["Te", -0.08, 0.11, 4.31], ["Te", 2.08, -3.63, -2.35], ["Sb", -0.06, -4.8, -0.31], ["Te", -2.21, -3.65, -2.33], ["Te", 4.28, 0.11, -2.33], ["Sb", -0.05, -2.41, -4.31], ["Te", -4.36, 0.13, -2.34], ["Te", 2.13, 3.81, -2.34], ["Sb", 4.24, 2.54, -0.35]]}}}, "notes": {"on all the methods": ["Charges from +3 to −1 were calculated, in a supercell of 50 atoms whose images lie 11.3 Å apart. There, at one mean-value k-point, away from Γ, VASP relaxed 95 defect structures with PBEsol, and then, with r²SCAN+rVV10, the best at each charge that the defect held. A relaxation stops, often at its first step in the second functional, once it is predicted to gain under 4 meV more in the first or 8 meV in the second (16 after its first step), and that gain is counted. One that runs out of steps may have up to 50 meV left. The size correction (after Kumagai and Oba) uses a static permittivity of 32 to over 200 by axis. Across a direct gap of only 0.29 eV that permittivity may be too large, and so the correction too small. It may also be unconverged. Of the structures in PBEsol, 48 began from random places, at charges of +2, +1, 0 and −1. Where PBEsol left other forms near the best there, the lowest few were relaxed in r²SCAN+rVV10 too. Last, twelve in PBEsol began from the best structure of a nearby charge. That stage found no clearly lower state that is counted. Since the first supercell's size can decide between close structures, one more of them, at a charge of −1, was relaxed in r²SCAN+rVV10 in a larger one too. No clearly lower state came of that.", "Only its likeliest places and some random ones were calculated, so a lower one may have been missed.", "A guest that takes a host atom's site, and leaves that atom between the others, can count as this defect too, but the search often misses such forms. The values aren't compared with those of the two as separate defects, which may cost less.", "Only the nearest neighbours are listed, so longer bonds may be left out.", "Every value leaves out spin–orbit coupling, which in r²SCAN+rVV10 narrows the host's gap by 0.16 eV (59%).", "The host was relaxed with its symmetry kept. On a coarser k-mesh that both codes took, VASP's gap with the supercell's PAW files differs from our DFT code's in HSE06 by −0.080 eV (−18.4%), and in DD-RSH-CAM by −0.078 eV (−27.9%). The conduction-band bottom is set by our DFT code's gap, so depths below it from VASP's cells would change by as much against VASP's own.", "DD-RSH-CAM's share of exact exchange comes from the electronic permittivity in r²SCAN, and wasn't made self-consistent. Fitted to the screening in the random-phase approximation on r²SCAN's bands, its inverse range is 1.18 Å⁻¹.", "Spin–orbit coupling closes the host's gap in r²SCAN, or nearly does, and may invert its bands, so that gap's change may understate how far the edges move.", "The search can still miss a lower structure. In 91 settled defects of a random sample, twelve further random starting structures at each charge that they held lowered the least energy at some Fermi level by over 0.1 eV in 11, in r²SCAN's first supercell. The median of those falls was 0.4 eV (17% of the gap), and the largest 1.9 eV. Counting unstable charges too, 27 of 424 states fell by over 0.1 eV. This record's values include no such further random structures.", "To scale any error here, 0.1 eV is 23% of this crystal's gap in HSE06. The tests and other runs of ours that the methods' notes cite mostly used earlier builds of the programs."], "on r²SCAN+rVV10": ["Aligned by the mean electrostatic potential, HSE06's valence-band top lies 0.16 eV below r²SCAN+rVV10's, and its conduction-band bottom 0.02 eV above r²SCAN+rVV10's, whose gap is 0.26 eV with the supercell's settings. Unless it is said below, a deep level stays put while those edges move, so its depth changes by that edge's shift.", "With r²SCAN+rVV10, VASP also relaxed the states that are stable or nearly so in a larger supercell, of 95 atoms whose images lie 14.9 Å apart, and corrected them likewise. That changed their energies by +0.10 eV at +2, +0.07 eV at +1 and +0.09 eV at −1. In that cell they and the perfect crystal were last relaxed with four k-points in place of one, which by itself changed their energies by up to 0.04 eV. One more state was run in that cell, but at a charge of 0, a carrier that was held in the first cell didn't stay localised there by our test, which can be too strict, so its energy is less sure. The results include those changes, while the structures are the first cell's. Any other charge takes the change of the nearest one that was repeated. Counting from the valence-band top, the first cell alone gave (+1/−1) unsettled at 0.34 eV.", "The level (+1/0) isn't given: a further electron may well be held like the one before it, but this method can't show how deeply. Whatever that state's energy, the charges +1 and −1 cross 0.34 eV above the valence-band top and 0.09 eV below the conduction-band bottom, so the donor level is at least that deep.", "At a charge of +1, with two unpaired electrons and 88% of the atoms' spin on one Co, it has 6 Te at 2.77 to 2.86 Å and 2 Sb at 3.10 to 3.33 Å. At a charge of −1, it has 3 Sb at 2.50 to 2.58 Å and 4 Te at 2.51 to 2.83 Å.", "From its element at 0 K, whatever else that would form, it costs 0.37 eV less.", "Where Co has a partly filled d or f shell, its levels are less sure, since r²SCAN misplaces such a shell.", "These further numbers aren't settled. By r²SCAN+rVV10's own states, at +3, +2, +1, 0 and −1, (+1/0) lies 0.04 eV inside the conduction band.", "Whether a charge more negative than 0 is stable isn't known, since that turns on an energy that this method can't give.", "These numbers aren't settled, and are only for information. The charges that came out stable are +1 and −1. With the Fermi level at the valence-band top, the formation energy came out at 1.71 eV or less at a charge of 0 and 1.97 eV at −1. A bound isn't a run's energy, but that of the next charge with a weakly bound carrier added. Counted from the valence-band top, the runs put the level (+1/−1) at 0.34 eV.", "The chemical potentials rest on energies at 0 K in r²SCAN+rVV10, by our DFT code, of the elements, the host and any competing phases, each relaxed within its symmetry and searched for lower magnetic states in small cells. Those phases were picked from lists of known and predicted crystals by earlier calculations and learned potentials' estimates, so one may have been missed. Unmeasured cells that seem to be only the host with a little of the guest weren't counted.", "The potentials depend on a compound of which our lists have no measured structure. If it isn't really so stable, the defect would usually cost less."], "on HSE06": ["Our DFT code then relaxed the perfect cell and five of the defect's structures in HSE06, on the same lattice but without dispersion forces. The perfect cell's atoms moved by up to 0.03 Å, which gained 0.04 eV, and the defect's structures were given the same moves beforehand. The valence-band top and the gap of 0.47 eV are HSE06's by our DFT code for the crystal's own cell, whose atoms were relaxed likewise, but on a k-mesh and with its symmetry kept. That widened the gap by 0.04 eV.", "At each structure's end our DFT code searched for a lower electronic state, with the net spin free. The atoms were held in that search, so it can miss a state that is lower only once they have moved. At a charge of +3 it found a state 0.96 eV lower, with a net moment of 2.0 μB, which isn't counted, since a carrier is in a band or a wide orbital there, which gains too much by exchange with itself in so small a cell. At a charge of −1 it found a state 0.11 eV lower, with a net moment of 0.0 μB, which isn't counted, since a carrier is in a band or a wide orbital there, which gains too much by exchange with itself in so small a cell.", "With r²SCAN+rVV10, VASP also relaxed the states that are stable or nearly so in a larger supercell, of 95 atoms whose images lie 14.9 Å apart, and corrected them likewise. That changed their energies by +0.10 eV at +2, +0.07 eV at +1 and +0.09 eV at −1. In that cell they and the perfect crystal were last relaxed with four k-points in place of one, which by itself changed their energies by up to 0.04 eV. One more state was run in that cell, but at a charge of 0, a carrier that was held in the first cell didn't stay localised there by our test, which can be too strict, so its energy is less sure. HSE06 wasn't run in that cell, and its energies at those charges are given the same changes. Any other charge takes the change of the nearest one that was repeated.", "As the Fermi level rises through the gap, the defect's charge goes from +1 to 0. (+1/0) isn't settled: at a charge of 0, a further electron may well be held like the one before it, but this method can't show by how much. It isn't known whether the defect can turn negative.", "Counting from the valence-band top, the study from r²SCAN+rVV10's energies, in HSE06's gap of 0.43 eV on r²SCAN's structure, has (+1/−1) unsettled at 0.34 eV. Not all of that study's levels are settled.", "At a charge of +1, with two unpaired electrons and 87% of the atoms' spin on one Co, it has 6 Te at 2.83 to 2.91 Å and 2 Sb at 3.12 to 3.31 Å.", "In HSE06 some of the charge is in a band at a charge of 0, so that state is left out.", "The defect's own relaxation in HSE06 gained 0.08 eV at +3, 0.04 eV at +2, 0.04 eV at +1 and 0.02 eV at −1.", "Where Co has a partly filled d or f shell, its levels are less sure, since its starting structures and spins come from semilocal functionals, and a hybrid too can misplace such a shell.", "These further numbers aren't settled. A state at a charge of 0 isn't counted, since some of the charge is in a band. If it is counted, then by HSE06's own states, at +3, +2, +1, 0 and −1, (+1/0) lies 0.04 eV inside the conduction band. The energy of so spread an electron depends on the cell. At its one k-point, the perfect crystal's lowest empty level lies 0.14 eV above the conduction-band bottom, and the electron gains up to 0.08 eV by exchange with itself."], "on DD-RSH-CAM": ["Our DFT code then relaxed the perfect cell and five of the defect's structures in DD-RSH-CAM, on the same lattice but without dispersion forces. The perfect cell's atoms moved by up to 0.01 Å, which gained 0.00 eV, and the defect's structures were given the same moves beforehand. The valence-band top and the gap of 0.28 eV are DD-RSH-CAM's by our DFT code for the crystal's own cell, whose atoms were relaxed likewise, but on a k-mesh and with its symmetry kept. That hardly changed the gap. DD-RSH-CAM's share of exact exchange falls from 100% at short range to 3% at long range, which is the inverse of the crystal's electronic permittivity, and is half way between at 0.4 Å.", "At each structure's end our DFT code searched for a lower electronic state, with the net spin free. The atoms were held in that search, so it can miss a state that is lower only once they have moved. At a charge of +1 it found a state 0.29 eV lower, with a net moment of 2.0 μB, which isn't counted, since a carrier is in a band or a wide orbital there, which gains too much by exchange with itself in so small a cell.", "With r²SCAN+rVV10, VASP also relaxed the states that are stable or nearly so in a larger supercell, of 95 atoms whose images lie 14.9 Å apart, and corrected them likewise. That changed their energies by +0.10 eV at +2, +0.07 eV at +1 and +0.09 eV at −1. In that cell they and the perfect crystal were last relaxed with four k-points in place of one, which by itself changed their energies by up to 0.04 eV. One more state was run in that cell, but at a charge of 0, a carrier that was held in the first cell didn't stay localised there by our test, which can be too strict, so its energy is less sure. DD-RSH-CAM wasn't run in that cell, and its energies at those charges are given the same changes. Any other charge takes the change of the nearest one that was repeated.", "As the Fermi level rises through the gap, the defect's charge seems to go from +2 to +1, then 0. (+2/+1) isn't settled: at a charge of +1, a further electron may well be held like the one before it, but this method can't show by how much. (+1/0) isn't settled: at a charge of +1, a further electron may well be held like the one before it, but this method can't show by how much. It isn't known whether the defect can turn negative.", "Counting from the valence-band top, the study from r²SCAN+rVV10's energies, in HSE06's gap of 0.4 eV, has (+1/−1) unsettled at 0.34 eV. Not all of that study's levels are settled.", "At a charge of +2, with three unpaired electrons and 92% of the atoms' spin on one Co, it has 4 Te at 2.60 to 2.68 Å.", "In DD-RSH-CAM some of the charge is in a band at a charge of +3, 0 and −1, so those are left out.", "The defect's own relaxation in DD-RSH-CAM gained 0.16 eV at +2 and 0.11 eV at +1.", "Where Co has a partly filled d or f shell, its levels are less sure, since its starting structures and spins come from semilocal functionals, and a hybrid too can misplace such a shell.", "These further numbers aren't settled. A state at a charge of 0 isn't counted, since some of the charge is in a band. If it is counted, then by DD-RSH-CAM's own states, at +3, +2, +1, 0 and −1, (+1/0) lies 0.08 eV inside the conduction band, and (+2/+1) lies 0.27 eV inside the conduction band. The energy of so spread an electron depends on the cell. At its one k-point, the perfect crystal's lowest empty level lies 0.16 eV above the conduction-band bottom, and the electron gains up to 0.05 eV by exchange with itself."]}, "run_times": ["HSE06 single point, with a search for lower states, in our DFT code (50 atoms): 907 s on 8 vCPUs (Intel Xeon).", "HSE06 relaxation, with a search for lower states, in our DFT code, 6 runs (50 to 51 atoms): 772 to 4,557 s each on 8 vCPUs (AMD EPYC, Intel Xeon).", "HSE06 band edges of the host in our DFT code, 2 runs (5 atoms): 10 to 24 s each on 16 vCPUs (AMD EPYC, Intel Xeon).", "HSE06 relaxation of the host's own cell in our DFT code (5 atoms): 22 s on 8 vCPUs (Intel Xeon).", "DD-RSH-CAM single point, with a search for lower states, in our DFT code (50 atoms): 510 s on 8 vCPUs (Intel Xeon).", "DD-RSH-CAM relaxation, with a search for lower states, in our DFT code, 6 runs (50 to 51 atoms): 790 to 15,458 s each on 8 vCPUs (AMD EPYC, Intel Xeon).", "DD-RSH-CAM band edges of the host in our DFT code, 2 runs (5 atoms): 15 to 34 s each on 16 vCPUs (AMD EPYC, Intel Xeon).", "DD-RSH-CAM relaxation of the host's own cell in our DFT code (5 atoms): 43 s on 8 vCPUs (Intel Xeon).", "HSE06 single point of a reference in our DFT code (2 atoms): 239 s on 8 vCPUs (AMD EPYC).", "r²SCAN+rVV10 single point, with a search for lower states, in our DFT code, 3 runs (50 to 51 atoms): 89 to 408 s each on 8 vCPUs (AMD EPYC, Intel Xeon).", "r²SCAN+rVV10 single point of a reference in our DFT code (2 atoms): 22 s on 8 vCPUs (AMD EPYC)."]}